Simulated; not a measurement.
{"formula": "C2H2KN9", "space_group": "P2_1/c", "property": "spin–orbit splittings at the band edges", "method": {"name": "r²SCAN with spin–orbit coupling", "program": "dft", "known_error": "In our tests on 11 semiconductors with no atom heavier than tellurium, r²SCAN's split-off energies were typically 5% under the measured ones (in Carrier and Wei, arXiv:cond-mat/0403409), while its gaps are usually too narrow, and its spin splittings have had only one test against measurement (Sakano et al., arXiv:1205.3005)."}, "notes": ["The bands, and so the gap, were made self-consistent with spin–orbit coupling, with no atom moved.", "The crystal has an inversion, which with time reversal keeps every level twofold, so no band's spins are split.", "Coordinates of k are in the reciprocal axes of the conventional cell.", "The remaining notes are on the crystal's structure and ground state.", "The gap in r²SCAN+rVV10 is typically 20 to 30% too narrow, by our tests."], "structure": {"cell": {"a": 7.731, "b": 11.837, "c": 7.179, "beta": 101.21}, "sites": [["K", "4e", 0.1431, 0.238, 0.0725], ["C", "4e", 0.1813, 0.5604, 0.1977], ["C", "4e", 0.4889, 0.6022, 0.1745], ["N", "4e", 0.0158, 0.595, 0.1847], ["N", "4e", 0.0634, 0.0056, 0.253], ["N", "4e", 0.0495, 0.0762, 0.7942], ["N", "4e", 0.2086, 0.0443, 0.7644], ["N", "4e", 0.2845, 0.7303, 0.0669], ["N", "4e", 0.3134, 0.6249, 0.1465], ["N", "4e", 0.4329, 0.1919, 0.3872], ["N", "4e", 0.4342, 0.0083, 0.2505], ["N", "4e", 0.4363, 0.7332, 0.5492], ["H", "4e", 0.3007, -0.0005, 0.2416], ["H", "4e", 0.5057, 0.5511, 0.6979]], "relaxed_in": "r²SCAN+rVV10", "starting_structure": "a measured one from the Crystallography Open Database"}, "values": {"r²SCAN_gap_without_the_coupling_eV": 3.87, "r²SCAN_gap_with_the_coupling_eV": 3.87, "valence_top_at": "near k = (0.01, 0.03, 0.46)", "conduction_bottom_at": "near k = (0.42, 0, −0.42)", "valence_spin_splitting_meV": 0, "valence_spin_splitting_coefficient_α_eV_Å": 0, "conduction_spin_splitting_meV": 0, "conduction_spin_splitting_coefficient_α_eV_Å": 0}, "ground_state": {"method": "r²SCAN+rVV10", "program": "dft", "energy_above_hull_meV_per_atom": 220, "magnetic_order": "none"}, "notes_on_the_results": {"notes": ["Without the coupling, neither edge is a threefold level that lies clear of the other bands, so no split-off energy is given."]}, "run_times": {"this_property": ["r²SCAN single point, 2 runs (56 atoms): 9 s (20 k-points) and 19 s (60 k-points) on 16 vCPUs (AMD EPYC).", "r²SCAN single point with band energies, 3 runs (56 atoms, 20 k-points): from 14 s (bands at 17 k-points) to 28 s (bands at 70 k-points) on 16 vCPUs (AMD EPYC), summing to 61 s.", "r²SCAN+SOC single point with band energies (56 atoms, 20 k-points, with a search for the band edges over many further k-points): 46 s on 16 vCPUs (AMD EPYC).", "Together these used 36 vCPU-minutes."]}}